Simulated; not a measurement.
{"reaction": "SeHF → SeH + F", "what": "Loss of F from fluorohydridoselenium as a radical, in the gas", "about": "Each species is calculated as one uncharged molecule in vacuum, in its lowest form found, whatever its form in a real solid, liquid or vapour. Molecules are chosen to fill series, and some have never been made.", "series": ["Loss of F from MHF as a radical, in the gas", "Loss of X from SeHX as a radical, in the gas", "Loss of F from SeFZ as a radical, in the gas"], "method": {"program": "The DFT code, in Gaussian basis sets, with all electrons and scalar relativity (X2C).", "structures": "Shapes, conformers and spins were searched with the learned potential OrbMol-v2. The lowest few of each spin were then relaxed in PBE0-D3(BJ), which also gave the harmonic vibrations. That used x2c-TZVPPall on C and H, and the energies' basis on other atoms.", "energies": "Single points on those structures, each with a search for lower electronic states, in x2c-TZVPPall (quadruple zeta from K on) with added diffuse functions, and with no counterpoise correction. Open shells are unrestricted, and so is a singlet where that lowers it. Each species has the spin that is lowest in ωB97M-V, which is the main method. ωB97M(2) is a double hybrid.", "CCSD(T)": "On restricted Hartree–Fock orbitals, in x2c-TZVPPall, plus MP2's change on going to x2c-QZVPPall with added diffuse functions. Hf to Hg instead have cc-pwCVTZ-PP and cc-pwCVQZ-PP, with core potentials. The valence is correlated, with any shells just under it, and the rest is frozen. It isn't extrapolated to a complete basis.", "thermal_terms": "An ideal gas at 1 bar, of rigid rotors with PBE0-D3(BJ)'s unscaled harmonic vibrations. The entropy of modes under about 100 cm⁻¹ is damped by Grimme's formula. Only one conformer counts, so entropies and free energies of floppy molecules are rough. All the methods share these terms, and the spin–orbit shift.", "charges_and_bond_orders": "Intrinsic charges and spin populations come from the DFT code's own form of intrinsic atomic orbitals, and bond orders are Wiberg–Mayer indices in similar orbitals.", "spin_orbit_coupling": "Only degenerate radicals' first-order lowering is counted, from their PBE0 orbitals, or for a free atom from the DFT code's built-in PBE atom."}, "check_against_measurements": "On 36 measured main-group bond enthalpies (nearly all to H, halogens or alkyls, and none of them to Ga or In), ωB97M-V is off by a mean of 10 kJ/mol (3.1%), and passes the marks that were set beforehand. Its changes between like molecules are 18% off, and 40 of the 40 clear ones have the right sign. The other methods' mean errors are PBE0-D3(BJ) 4.7% on 39, r²SCAN-D4 5.4% on 39, ωB97M(2) 3.3%, CCSD(T) 3.3% on 38. Cases that the two ωB97M functionals were probably fitted to don't count for those.", "check_of_the_search": "Of 139 random reactions that were searched again, with 2.5 times the effort and other random starts, 0 of 263 species and 2 of 32 saddles came out over 4 kJ/mol lower. The largest fall in a barrier was 41 kJ/mol (13%). The reaction enthalpies moved by a mean of 0.1 kJ/mol (0.04%). That leaves out 1 whose repeat hadn't ended.", "products_less_reactants": {"enthalpy_at_298_K_kJ_per_mol": {"ωB97M-V": 321.2, "PBE0-D3(BJ)": 315.4, "r²SCAN-D4": 320.4, "ωB97M(2)": 322.4, "CCSD(T)": 313.5}, "agreement": "The 5 values agree on its sign. They span 9 kJ/mol, or 3% of ωB97M-V's.", "its_parts_kJ_per_mol": {"ωB97M-V electronic energy": 337.8, "spin–orbit shift": -12.2, "PBE0-D3(BJ) zero-point energy": -9.1, "heating to 298 K": 4.8}, "PBE0-D3(BJ)_entropy_at_298_K_J_per_mol_K": 111, "ωB97M-V_Gibbs_energy_at_1_bar_kJ_per_mol": {"298 K": 288, "500 K": 265, "700 K": 241}, "D3(BJ)_dispersion's_part_of_PBE0's_value_kJ_per_mol": 1.3}, "the_broken_bond_in_PBE0-D3(BJ)": {"ligand": "F", "distances_Å": {"Se–F": 1.753}, "bond_order": 0.76, "relaxed_force_constant_N_per_m": 416, "ligand's_intrinsic_charge_e": -0.48, "ligand's_Bader_charge_e": -0.61, "electronic_energy_to_part_the_unrelaxed_fragments_kJ_per_mol": 332, "their_relaxation_afterwards_kJ_per_mol": {"the rest": 0, "the ligand": 0}}, "ceilings_on_the_rate": {"method": "A rough ceiling, as no path was searched: the equilibrium constant, times the rate at which the two products would rejoin if every collision of hard spheres 5 Å across did so, and at most kT/h. A barrier to rejoining, a change of spin or the need to line up makes the real rate lower, perhaps by powers of ten. It's the forward rate alone, in the high-pressure limit, so a small molecule at a reactor's pressure can be far slower, and a surface far faster. The rates aren't checked against measurements, and an error of 10 kJ/mol changes one 8-fold at 300 °C. The methods share their entropies, whose error can be tenfold too, and isn't in the spread.", "200 °C": {"log10_of_the_rate_per_s": {"ωB97M-V": -19.6, "PBE0-D3(BJ)": -19.0, "r²SCAN-D4": -19.5, "ωB97M(2)": -19.7, "CCSD(T)": -18.8}, "spread_across_methods_in_powers_of_ten": 1.0, "in_ωB97M-V": {"set_by": "the products' parting", "ΔH_kJ_per_mol": 323, "log10_of_the_prefactor_of_exp(−ΔH/RT)_per_s": 16.1}}, "300 °C": {"log10_of_the_rate_per_s": {"ωB97M-V": -13.4, "PBE0-D3(BJ)": -12.9, "r²SCAN-D4": -13.3, "ωB97M(2)": -13.5, "CCSD(T)": -12.7}, "spread_across_methods_in_powers_of_ten": 0.8, "in_ωB97M-V": {"set_by": "the products' parting", "ΔH_kJ_per_mol": 324, "log10_of_the_prefactor_of_exp(−ΔH/RT)_per_s": 16.1}}, "400 °C": {"log10_of_the_rate_per_s": {"ωB97M-V": -9.1, "PBE0-D3(BJ)": -8.6, "r²SCAN-D4": -9.0, "ωB97M(2)": -9.2, "CCSD(T)": -8.5}, "spread_across_methods_in_powers_of_ten": 0.7, "in_ωB97M-V": {"set_by": "the products' parting", "ΔH_kJ_per_mol": 325, "log10_of_the_prefactor_of_exp(−ΔH/RT)_per_s": 16.1}}}, "species": [{"species": "SeHF", "name": "fluorohydridoselenium", "formula": "HFSe", "spin": "singlet", "starts_relaxed": {"by the learned potential": 8, "by DFT, until clearly higher": 3}, "in_PBE0-D3(BJ)": {"bonds_to_the_centre": [{"ligand": "H", "count": 1, "distances_Å": {"Se–H": 1.472}, "bond_order": 0.97, "relaxed_force_constant_N_per_m": 338, "ligand's_intrinsic_charge_e": 0.08}, {"ligand": "F", "count": 1, "distances_Å": {"Se–F": 1.753}, "bond_order": 0.76, "relaxed_force_constant_N_per_m": 416, "ligand's_intrinsic_charge_e": -0.48}], "angles_degrees": {"F–Se–H": [94]}, "centre's_charge_e": {"intrinsic": 0.4, "Bader": 0.7}, "dipole_moment_D": 1.78, "highest_filled_level_eV": -7.18, "orbital_gap_eV": 4.96, "zero_point_energy_kJ_per_mol": 23.6, "entropy_at_298_K_J_per_mol_K": 252, "strongest_harmonic_infrared_bands_[cm⁻¹,km/mol]": [[678, 63], [865, 4], [2403, 14]], "atoms_Å": "Se 0.000 0.000 0.000; H 0.669 -1.196 0.537; F -1.582 -0.446 0.609"}}, {"species": "SeH", "name": "selenium monohydride", "formula": "HSe", "spin": "doublet", "⟨S²⟩_in_ωB97M-V": 0.753, "starts_relaxed": {"by the learned potential": 8, "by DFT, until clearly higher": 1}, "in_PBE0-D3(BJ)": {"bonds_to_the_centre": [{"ligand": "H", "count": 1, "distances_Å": {"Se–H": 1.468}, "bond_order": 0.99, "relaxed_force_constant_N_per_m": 346, "ligand's_intrinsic_charge_e": 0.09}], "centre's_charge_e": {"intrinsic": -0.09, "Bader": 0.09}, "centre's_intrinsic_spin_population": 1.02, "dipole_moment_D": 0.48, "highest_filled_level_eV": -6.99, "orbital_gap_eV": 2.6, "zero_point_energy_kJ_per_mol": 14.5, "entropy_at_298_K_J_per_mol_K": 205, "strongest_harmonic_infrared_bands_[cm⁻¹,km/mol]": [[2429, 10]], "atoms_Å": "Se 0.000 0.000 0.000; H -0.220 0.365 1.405"}}, {"species": "F", "name": "fluorine atom", "formula": "F", "smiles": "[F]", "spin": "doublet", "⟨S²⟩_in_ωB97M-V": 0.752}], "run_times": ["search over shapes, conformers and spins, with the learned potential OrbMol-v2, 2 runs (2 to 3 atoms): 8 to 12 s each on 4 vCPUs (AMD EPYC).", "PBE0-D3(BJ) relaxations and vibrations, in the DFT code, 3 runs (1 to 3 atoms): 4 to 41 s each on 4 vCPUs (AMD EPYC).", "single points in four functionals, with PBE0's charges and bond orders, in the DFT code, 3 runs (1 to 3 atoms): 3 to 29 s each on 4 vCPUs (AMD EPYC).", "CCSD(T) in a triple-zeta basis, and MP2 in a quadruple-zeta one, in the DFT code, 3 runs (1 to 3 atoms): 4 to 8 s each on 4 vCPUs (AMD EPYC).", "PBE0-D3(BJ) single points of the two unrelaxed fragments, in the DFT code (2 atoms): 6 s on 4 vCPUs (AMD EPYC)."]}